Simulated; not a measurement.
{"formula": "C10H11BrN4", "space_group": "P-1", "property": "band gap under pressure", "method": {"name": "r²SCAN+rVV10, from cells of slightly less and more volume with the shape and atoms relaxed, at 0 K", "program": "dft", "known_error": "In our tests of r²SCAN on nine mostly stiff crystals without moments, the gap's dE/d ln V was on average 1.0 eV from the measured one and its dE/dP 7 meV per GPa, though a soft crystal's error per GPa can be many times that."}, "notes": ["Its molecules, chains or layers are only weakly bound to one another, so the modulus, and any slope per GPa, is rough.", "The remaining notes are on the crystal's structure and ground state.", "In a crystal of molecules, the gap in r²SCAN+rVV10 was typically 35 to 45% narrower than by G₀W₀ in our tests."], "values": {"gap_slope_with_pressure_meV_per_GPa": -114, "gap_slope_with_log_volume_eV": 1.37, "least_direct_gap_slope_with_log_volume_eV": 1.07, "hydrostatic_bulk_modulus_GPa": 12.0}, "structure": {"cell": {"a": 5.583, "b": 9.477, "c": 10.036, "alpha": 85.72, "beta": 85.36, "gamma": 84.38}, "sites": [["C", "2i", 0.0143, 0.3719, 0.3049], ["C", "2i", 0.1608, 0.0497, 0.7358], ["C", "2i", 0.1589, 0.5538, 0.7906], ["C", "2i", 0.1743, 0.9535, 0.8464], ["C", "2i", 0.2883, 0.4176, 0.7391], ["C", "2i", 0.3613, 0.2646, 0.9496], ["C", "2i", 0.3676, 0.0692, 0.6527], ["C", "2i", 0.3987, 0.8839, 0.8739], ["C", "2i", 0.419, 0.0089, 0.3146], ["C", "2i", 0.4283, 0.7887, 0.9936], ["H", "2i", -0.0085, 0.1105, 0.7162], ["H", "2i", 0.015, 0.9346, 0.9113], ["H", "2i", 0.0505, 0.5275, 0.8836], ["H", "2i", 0.1118, 0.2769, 0.2656], ["H", "2i", 0.1384, 0.4428, 0.3357], ["H", "2i", 0.1569, 0.3477, 0.7138], ["H", "2i", 0.1724, 0.2519, 0.9742], ["H", "2i", 0.2549, -0.0001, 0.3794], ["H", "2i", 0.2899, 0.6247, 0.8145], ["H", "2i", 0.3647, 0.1429, 0.5648], ["H", "2i", 0.409, 0.4393, 0.6505], ["N", "2i", 0.2392, 0.7403, 0.0724], ["N", "2i", 0.3214, 0.6614, 0.174], ["N", "2i", 0.4001, 0.0976, 0.2059], ["N", "2i", 0.4363, 0.3412, 0.8386], ["Br", "2i", 0.1573, 0.6966, 0.5253]], "relaxed_in": "r²SCAN+rVV10", "starting_structure": "a measured one from the Crystallography Open Database"}, "ground_state": {"method": "r²SCAN+rVV10", "program": "dft", "energy_above_hull_meV_per_atom": 274, "band_gap_eV": 3.57, "magnetic_order": "none"}, "notes_on_the_results": {"notes": ["With 2% less and more volume (steps of 0.02 in ln V), and the shape and atoms relaxed, the pressure changes by +0.26 and −0.22 GPa, which is a bulk modulus of 12.0 GPa. Each 1% of volume changes a by 0.24%, b by 0.32% and c by 0.49%, and the angles too.", "The r²SCAN+rVV10 gap changes by −27 meV when squeezed and by +28 meV when stretched, so dE/d ln V is 1.37 eV and dE/dP is −114.4 meV per GPa.", "The least direct gap changes by −21 meV when squeezed and by +21 meV when stretched, so its dE/d ln V is 1.07 eV and its dE/dP is −89.1 meV per GPa."]}, "run_times": {"this_property": ["r²SCAN+rVV10 relaxation in a fixed cell, 11 runs (52 atoms, 80 k-points): from 37 s (1 step) to 2.6 min (13 steps) on 16 vCPUs, summing to 17 min.", "r²SCAN+rVV10 single point with band energies, 3 runs (52 atoms): from 18 s (24 k-points, bands at 50 k-points) to 42 s (20 k-points, bands at 38 k-points) on 16 vCPUs (Intel Xeon), summing to 81 s.", "Together these used 4.9 vCPU-hours."]}}